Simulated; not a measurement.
{"series": "The ions of SiMe₄₋ₙ(SH)ₙ, in the gas", "what_changes": "the number of Me ligands that SH replaces, n", "about": "These values are gathered from the members' own records, and the series may have further members that aren't given here. A pair of members is compared in the methods that have both. The methods disagree on it if two put it in opposite orders, each by more than any stated margin, and it's otherwise too close to tell if one is within that margin. Signs are counted likewise. A percentage is null where the mean size is within the margin. Agreement between methods doesn't show that they're right.", "quantities": [{"quantity": "the vertical ionisation energy, in eV", "methods_and_checks": ["Single points in PySCF, in a triple-zeta basis with diffuse functions (quadruple zeta for CCSD(T)), on ωB97X-D3(BJ) structures, with a shared spin–orbit shift and, unless the value is vertical, zero-point energy. A member may never have been made. The check that follows covers only the members that are marked as within it. On 58 measured vertical ionisation energies of main-group molecules (all closed-shell, and mostly halides, hydrides and organics), ωB97M-V is off by a mean of 0.14 eV (1.3%), which passes the limit of 3% that was set beforehand, as do its trends."], "members": [{"member": "SiMe4", "ωB97M-V": 10.4, "PBE0-D3(BJ)": 10.12, "r²SCAN-D4": 9.9, "B2GP-PLYP-D3(BJ)": 10.42, "CCSD(T)": 10.64}, {"member": "SiMe3(SH)", "ωB97M-V": 9.29, "PBE0-D3(BJ)": 9.09, "r²SCAN-D4": 8.99, "B2GP-PLYP-D3(BJ)": 9.25, "CCSD(T)": 9.38}, {"member": "Si(SH)4", "ωB97M-V": 9.76, "PBE0-D3(BJ)": 9.34, "r²SCAN-D4": 9.08, "B2GP-PLYP-D3(BJ)": 9.62, "CCSD(T)": 9.81}], "agreement": {"margin": 0.05, "all methods": {"on_each_member's_sign": {"agree": 3, "disagree": 0}, "on_each_pair's_order": {"agree": 3, "disagree": 0}}, "PBE0-D3(BJ) against ωB97M-V": {"on_each_member's_sign": {"agree": 3, "disagree": 0}, "on_each_pair's_order": {"agree": 3, "disagree": 0}, "mean_difference": -0.3, "mean_absolute_difference_as_percent_of_the_mean_size": 3.1, "mean_absolute_difference_in_changes_between_members_as_percent_of_their_mean_size": 19.8}, "r²SCAN-D4 against ωB97M-V": {"on_each_member's_sign": {"agree": 3, "disagree": 0}, "on_each_pair's_order": {"agree": 3, "disagree": 0}, "mean_difference": -0.493, "mean_absolute_difference_as_percent_of_the_mean_size": 5.0, "mean_absolute_difference_in_changes_between_members_as_percent_of_their_mean_size": 34.2}, "B2GP-PLYP-D3(BJ) against ωB97M-V": {"on_each_member's_sign": {"agree": 3, "disagree": 0}, "on_each_pair's_order": {"agree": 3, "disagree": 0}, "mean_difference": -0.0533, "mean_absolute_difference_as_percent_of_the_mean_size": 0.7, "mean_absolute_difference_in_changes_between_members_as_percent_of_their_mean_size": 14.4}, "CCSD(T) against ωB97M-V": {"on_each_member's_sign": {"agree": 3, "disagree": 0}, "on_each_pair's_order": {"agree": 3, "disagree": 0}, "mean_difference": 0.127, "mean_absolute_difference_as_percent_of_the_mean_size": 1.3, "mean_absolute_difference_in_changes_between_members_as_percent_of_their_mean_size": 17.1}}}, {"quantity": "the adiabatic ionisation energy, in eV", "methods_and_checks": ["Single points in PySCF, in a triple-zeta basis with diffuse functions (quadruple zeta for CCSD(T)), on ωB97X-D3(BJ) structures, with a shared spin–orbit shift and, unless the value is vertical, zero-point energy. A member may never have been made. Each ion has the lowest form that any start reached. Other isomers weren't searched for, and may lie lower. The check that follows covers only the members that are marked as within it. On 34 measured adiabatic ionisation energies of main-group molecules (mostly small hydrides, halides and alkyls, and none of Ga, In, Sn or Zn), ωB97M-V is off by a mean of 0.16 eV (1.6%), which passes the limit of 3% that was set beforehand, as do its trends."], "members": [{"member": "SiMe4", "ωB97M-V": 9.32, "PBE0-D3(BJ)": 9.18, "r²SCAN-D4": 9.07, "B2GP-PLYP-D3(BJ)": 9.29, "CCSD(T)": 9.43}, {"member": "SiMe3(SH)", "ωB97M-V": 8.98, "PBE0-D3(BJ)": 8.85, "r²SCAN-D4": 8.81, "B2GP-PLYP-D3(BJ)": 8.93, "CCSD(T)": 9.07}, {"member": "Si(SH)4", "ωB97M-V": 9.07, "PBE0-D3(BJ)": 8.86, "r²SCAN-D4": 8.79, "B2GP-PLYP-D3(BJ)": 8.99, "CCSD(T)": 9.16}], "agreement": {"margin": 0.05, "all methods": {"on_each_member's_sign": {"agree": 3, "disagree": 0}, "on_each_pair's_order": {"agree": 2, "disagree": 0, "too_close_to_tell": 1}}, "PBE0-D3(BJ) against ωB97M-V": {"on_each_member's_sign": {"agree": 3, "disagree": 0}, "on_each_pair's_order": {"agree": 2, "disagree": 0, "too_close_to_tell": 1}, "mean_difference": -0.16, "mean_absolute_difference_as_percent_of_the_mean_size": 1.8, "mean_absolute_difference_in_changes_between_members_as_percent_of_their_mean_size": 23.5}, "r²SCAN-D4 against ωB97M-V": {"on_each_member's_sign": {"agree": 3, "disagree": 0}, "on_each_pair's_order": {"agree": 2, "disagree": 0, "too_close_to_tell": 1}, "mean_difference": -0.233, "mean_absolute_difference_as_percent_of_the_mean_size": 2.6, "mean_absolute_difference_in_changes_between_members_as_percent_of_their_mean_size": 32.4}, "B2GP-PLYP-D3(BJ) against ωB97M-V": {"on_each_member's_sign": {"agree": 3, "disagree": 0}, "on_each_pair's_order": {"agree": 3, "disagree": 0}, "mean_difference": -0.0533, "mean_absolute_difference_as_percent_of_the_mean_size": 0.6, "mean_absolute_difference_in_changes_between_members_as_percent_of_their_mean_size": 14.7}, "CCSD(T) against ωB97M-V": {"on_each_member's_sign": {"agree": 3, "disagree": 0}, "on_each_pair's_order": {"agree": 3, "disagree": 0}, "mean_difference": 0.0967, "mean_absolute_difference_as_percent_of_the_mean_size": 1.1, "mean_absolute_difference_in_changes_between_members_as_percent_of_their_mean_size": 5.9}}}, {"quantity": "the peak of the total cross section for ionisation by electrons, in Å²", "methods_and_checks": ["The binary-encounter-Bethe (BEB) model, on PySCF's Hartree–Fock orbitals with its threshold moved to DFT's ionisation energy, or on G₀W₀'s levels from ωB97X-D3(BJ). Both have core potentials beyond Ne. On 13 measured peak cross sections of main-group molecules (etchants, CO2 and halides of Si, Ga, Ge and Sn), BEB on Hartree–Fock's levels is off by a mean of 1.54 Å² (20.6%), and it misses the limits that were set beforehand (20% in values, 50% in their differences, and 85% of those with the right sign). On those 13, BEB on G₀W₀'s levels is off by 22.7%, and misses the limits too. On 7 more (alcohols, oxides of nitrogen and C2H2), which are too few to judge, the two are off by 12.5% and 20.6%, or 16.1% and 19.5% with a rough value for SiMe4."], "members": [{"member": "SiMe4", "BEB on Hartree–Fock's levels": 15.5, "BEB on G₀W₀'s levels": 16.5}, {"member": "SiMe3(SH)", "BEB on Hartree–Fock's levels": 15.8, "BEB on G₀W₀'s levels": 17.4}, {"member": "Si(SH)4", "BEB on Hartree–Fock's levels": 18.3, "BEB on G₀W₀'s levels": 20.0}], "agreement": {"BEB on G₀W₀'s levels against BEB on Hartree–Fock's levels": {"on_each_member's_sign": {"agree": 3, "disagree": 0}, "on_each_pair's_order": {"agree": 3, "disagree": 0}, "mean_difference": 1.43, "mean_absolute_difference_as_percent_of_the_mean_size": 8.7, "mean_absolute_difference_in_changes_between_members_as_percent_of_their_mean_size": 25.0}}}, {"quantity": "the mean static electronic polarisability, in Å³", "methods_and_checks": ["ωB97M-V without its VV10 term, in PySCF, with all electrons in x2c-TZVPPall and diffuse functions. The polarisability is the electronic part alone, from the dipole in small static fields. The check that follows covers only the members that are marked as within it. On 16 measured polarisabilities (of hydrides, halides, three metallocenes and OsO4), ωB97M-V is off by a mean of 0.31 Å³ (3.6%), which passes the limit of 6% that was set beforehand, as do its trends."], "members": [{"member": "SiMe4", "ωB97M-V": 11.6}, {"member": "SiMe3(SH)", "ωB97M-V": 12.9}, {"member": "Si(SH)4", "ωB97M-V": 16.5}]}]}